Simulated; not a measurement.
{"formula": "Cu2Cd3Br8", "space_group": "C2/m", "property": "one free layer's structure and bands, and the energy to peel it off the crystal", "method": {"name": "r²SCAN+rVV10, with HSE06 for the gap that is marked so", "program": "dft", "known_error": "In our tests its exfoliation energies lay within the wide scatter of measurements for three crystals and 35% under the one measurement for a fourth, the gaps of 11 monolayers were on average a fifth narrower than tunnelling spectra give on a substrate (which itself narrows them), and the ionisation energies of three dichalcogenides were within 0.15 eV of the usual values on a substrate, so that with the narrow gaps their affinities came out 0.4 to 0.6 eV too large, while wide-gap BN's ionisation energy was 1.5 eV too small. Those tests were all without HSE06."}, "notes": ["The layer's values leave out spin–orbit coupling.", "The layer was relaxed with about 14 Å of vacuum between its images, keeping its symmetry, and wasn't tested for distortions or unstable vibrations. Its cell is converged to about 0.3% by its stress, with any steps made between relaxations in fixed cells.", "The space group and the ground state are the bulk crystal's, as are the sizes of the errors in the later notes, though their warnings about the method hold for the layer too.", "The remaining notes are on the crystal's structure and ground state.", "r²SCAN binds monovalent Cu in halides too weakly against divalent Cu and the metal, by 0.3 to 0.5 eV for each Cu atom in our tests against measurement. So it makes the real CuCl, CuBr and CuI unstable, and halides with less Cu too stable.", "r²SCAN+rVV10 puts Cu's and Ag's filled d levels too high, so such a compound's gap is typically 1 to 2 eV too narrow, and can close."], "caution": "Some of these results are doubtful; see the notes after them.", "values": {"exfoliation_energy_meV_per_Å2": 14.2, "exfoliation_energy_meV_per_atom": 60, "layer_band_gap_eV": 2.24, "layer_gap_is_direct": true, "layer_valence_top_at": "Γ", "layer_conduction_bottom_at": "Γ", "layer_band_gap_hse06_eV": 3.41, "layer_ionisation_energy_eV": 5.89, "layer_electron_affinity_eV": 3.64, "layer_magnetic_order": "none", "layer_thickness_between_outermost_nuclei_Å": 3.26, "layer_strain_when_freed_percent": -0.4, "layer_spacing_in_the_crystal_Å": 6.32, "shortest_contact_between_layers_Å": 3.43}, "structure": {"free_layer": {"layer_group_in_its_standard_setting": "p2/m11", "cell": {"a": 6.865, "b": 7.937, "gamma": 90.0}, "columns": ["element", "x", "y", "height_Å"], "atoms": [["Cu", 0.4987, 0.5, -1.281], ["Cu", 0.5013, 0.5, 1.281], ["Cd", 0.0, 0.2518, 0.0], ["Cd", 0.0, 0.7482, 0.0], ["Cd", 0.5, 0.0, 0.0], ["Br", 0.1568, 0.5, -1.629], ["Br", 0.6705, 0.2446, -1.62], ["Br", 0.6705, 0.7554, -1.62], ["Br", 0.168, 0.0, -1.565], ["Br", 0.832, 0.0, 1.565], ["Br", 0.3295, 0.2446, 1.62], ["Br", 0.3295, 0.7554, 1.62], ["Br", 0.8431, 0.5, 1.629]], "relaxed_in": "r²SCAN+rVV10"}, "bulk_crystal": {"cell": {"a": 13.456, "b": 7.965, "c": 6.894, "beta": 110.08}, "sites": [["Cu", "4i", 0.3963, 0, 0.9308], ["Cd", "2a", 0, 0, 0], ["Cd", "4h", 0, 0.2525, 0.5], ["Br", "4i", 0.1248, 0, 0.75], ["Br", "4i", 0.3728, 0, 0.2568], ["Br", "8j", 0.1258, 0.2439, 0.2551]], "relaxed_in": "r²SCAN+rVV10", "starting_structure": "a calculated one from the Alexandria database"}}, "ground_state": {"method": "r²SCAN+rVV10", "program": "dft", "energy_above_hull_meV_per_atom": 18, "magnetic_order": "none"}, "notes_on_the_results": {"notes": ["Where the edges lie is less sure than the gap, since other valleys may come close.", "In HSE06, by the DFT code, at the same positions and without spin–orbit coupling, the layer's gap is 3.41 eV, direct or nearly so. The crystal's gap in HSE06 is 2.90 eV.", "The shortest contact between the crystal's layers is Cu–Br, which may be partly a chemical bond, unlike those in the van der Waals crystals of our tests."]}, "run_times": {"this_property": ["r²SCAN+rVV10 single point, 8 runs (13 atoms): from 28 s to 35 s (both of those: 60 k-points) on 4 vCPUs (Intel Xeon), summing to 4.3 min.", "r²SCAN+rVV10 single point, 3 runs (13 atoms, 60 k-points): 6 to 10 s each on 16 vCPUs, summing to 23 s.", "r²SCAN+rVV10 relaxation in a fixed cell, 4 runs (13 atoms, 12 k-points, cell with vacuum, 4 steps): 6 to 15 s each on 16 vCPUs, summing to 41 s.", "r²SCAN+rVV10 single point with band energies, 2 runs (13 atoms, 12 k-points, cell with vacuum): 8 s (bands at 10 k-points) and 15 s (bands at 39 k-points) on 16 vCPUs (AMD EPYC).", "HSE06 single point with band energies (13 atoms, 8 k-points, bands at 1 k-point, cell with vacuum): 34 s on 32 vCPUs (Intel Xeon).", "HSE06 single point with band energies (13 atoms, 30 k-points, bands at 1 k-point): 24 s on 16 vCPUs (Intel Xeon).", "Together these used 65 vCPU-minutes."]}}